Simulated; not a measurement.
{"formula": "WS2", "space_group": "P6_3/mmc", "property": "lattice thermal conductivity", "of": {"temperature_K": 600}, "method": {"name": "the phonons' Boltzmann equation with three-phonon, four-phonon and isotope scattering, and wave-like tunnelling between branches, on forces from r²SCAN+rVV10", "program": "The DFT code, phono3py 4.13 and FourPhonon 1.3, with our own scripts for the force constants", "known_error": "In our test of r²SCAN+rVV10 near 300 K on 14 crystals of layers or chains, and none of molecules, it was typically a factor of 1.4 from the measured value, and mostly too high."}, "notes": ["The conductivity is a mean over directions, for the perfect lattice as it is at 0 K, whether or not that survives to this temperature.", "The force constants were fitted to the forces in 92 randomly displaced supercells, with Born charges found by perturbation theory with r²SCAN.", "Across weak bonds the value is the least sure: in three layered crystals, other random supercells moved it by 11 to 24%, and the ratio of the best direction to the worst by up to 37%.", "The strongest bonds set the cubic forces' share, which says little of a loosely held atom.", "The carriers' medians are weighted by the heat that each mode carries, and that of the free path needn't be the product of the other two. These medians follow whichever modes still carry the heat, so more scattering can raise them.", "The carriers' speed along a direction is only its part that way, and the figures that name no direction are of the mean.", "Branches are counted from the lowest at each wavevector.", "The phonons' mesh has 2,205 wavevectors, and a listed mode's share of the heat is that of all its equivalent wavevectors together. The modes nearest Γ also stand for the longer waves that the mesh misses, so their shares, and those of the lowest frequencies, depend on the mesh.", "The grains' walls are taken to scatter every phonon. The values by axis within one grain have the bulk crystal's tunnelling.", "Wavevectors q are in the reciprocal axes of the conventional cell.", "The values leave out spin–orbit coupling.", "The remaining notes are on the crystal's structure and ground state.", "A crystal with this formula and space group has been made, but this one began from another, predicted structure, and needn't have the same arrangement of atoms.", "The gap in r²SCAN+rVV10 is typically 20 to 30% too narrow, by our tests."], "caution": "Some of these results are doubtful; see the notes after them.", "values": {"conductivity_W_per_m_K": 60, "conductivity_by_axis_W_per_m_K": {"a": 90, "b": 90, "c": 0.95}, "isotopically_pure_conductivity_W_per_m_K": 68, "conductivity_in_100_nm_grains_W_per_m_K": 24, "conductivity_by_axis_within_one_100_nm_grain_W_per_m_K": {"a": 36, "b": 36, "c": 0.56}, "frequency_below_which_heat_is_carried_in_100_nm_grains_cm-1": {"50%": 110, "90%": 153}, "percent_of_heat_by_the_lowest_three_branches_in_100_nm_grains": 49, "lattice_thermal_diffusivity_mm2_per_s": 28, "isochoric_heat_capacity_MJ_per_m3_K": 2.16, "heat_carriers": {"median_free_path_nm": 160, "median_speed_km_per_s": 3.0, "median_lifetime_ps": 30, "percent_of_heat_capacity_that_carries_half_the_heat": 6.2}, "heat_carriers_along_the_best_direction": {"median_speed_km_per_s": 2.5, "median_lifetime_ps": 30, "percent_of_heat_capacity_that_carries_half_the_heat": 4.0}, "heat_carriers_along_the_worst_direction": {"median_speed_km_per_s": 1.0, "median_lifetime_ps": 26, "percent_of_heat_capacity_that_carries_half_the_heat": 0.25}, "frequency_below_which_heat_is_carried_cm-1": {"50%": 105, "90%": 146}, "percent_of_heat_by_frequency_cm-1": {"0 to 40": 8, "40 to 60": 9, "60 to 80": 10, "80 to 100": 17, "100 to 120": 21, "120 to 140": 21, "140 to 160": 9, "over 160": 5}, "percent_of_heat_by_branch": {"1": 15, "2": 14, "3": 16, "4": 16, "5": 19, "6": 18, "7 to 18": 2}, "modes_that_carry_the_most_heat": [{"branch": 5, "at": "q = (2/21, 1/21, 1/5)", "equivalent_wavevectors": 24, "frequency_cm-1": 85, "speed_km_per_s": 4.8, "lifetime_ps": 38, "percent_of_heat": 1.1}, {"branch": 5, "at": "q = (2/21, 1/21, 2/5)", "equivalent_wavevectors": 24, "frequency_cm-1": 85, "speed_km_per_s": 4.8, "lifetime_ps": 39, "percent_of_heat": 1.1}, {"branch": 6, "at": "q = (2/21, 1/21, 2/5)", "equivalent_wavevectors": 24, "frequency_cm-1": 85, "speed_km_per_s": 4.7, "lifetime_ps": 37, "percent_of_heat": 1.1}, {"branch": 6, "at": "q = (2/21, 1/21, 1/5)", "equivalent_wavevectors": 24, "frequency_cm-1": 85, "speed_km_per_s": 4.7, "lifetime_ps": 36, "percent_of_heat": 1.0}, {"branch": 5, "at": "q = (1/7, 1/21, 2/5)", "equivalent_wavevectors": 24, "frequency_cm-1": 110, "speed_km_per_s": 4.0, "lifetime_ps": 40, "percent_of_heat": 0.8}, {"branch": 6, "at": "q = (1/7, 1/21, 2/5)", "equivalent_wavevectors": 24, "frequency_cm-1": 110, "speed_km_per_s": 4.1, "lifetime_ps": 39, "percent_of_heat": 0.7}, {"branch": 6, "at": "q = (1/7, 1/21, 1/5)", "equivalent_wavevectors": 24, "frequency_cm-1": 110, "speed_km_per_s": 4.1, "lifetime_ps": 39, "percent_of_heat": 0.7}, {"branch": 4, "at": "q = (1/21, 0, 1/5)", "equivalent_wavevectors": 12, "frequency_cm-1": 34, "speed_km_per_s": 5.6, "lifetime_ps": 38, "percent_of_heat": 0.7}], "heat_capacity_weighted_anharmonic_linewidth_percent_of_frequency": 0.36, "cubic_forces_at_classical_thermal_displacements_percent_of_harmonic": 16, "four_phonon_percent_of_heat_carrying_phonons_scattering": 11, "tunnelling_percent_of_conductivity": 0}, "structure": {"cell": {"a": 3.173, "c": 12.623}, "sites": [["W", "2b", 0, 0, 0.25], ["S", "4f", "1/3", "2/3", 0.1263]], "relaxed_in": "r²SCAN+rVV10", "starting_structure": "a calculated one from the Open Quantum Materials Database"}, "ground_state": {"method": "r²SCAN+rVV10", "program": "dft", "energy_above_hull_meV_per_atom": 6, "magnetic_order": "none"}, "notes_on_the_results": {"notes": ["The conductivity would be 30% higher without four-phonon scattering, and 42% lower in the relaxation-time approximation. The rise without four-phonon scattering is more than those collisions' share suggests, partly since it rests on modes with little other scattering, which are sampled coarsely.", "By the fitted force constants, the lowest optical mode at Γ is 18 cm⁻¹, moving the atoms mostly perpendicular to c, with 75% of its kinetic energy on W and 25% on S; and the lowest mode of the waves that double the cell, at A, is 13 cm⁻¹, moving the atoms mostly perpendicular to c, with 74% of its kinetic energy on W and 26% on S. Under 40 cm⁻¹ the fit can be off by tens of cm⁻¹, and can hide a weak instability.", "A separate calculation of its harmonic spectrum, by frozen waves, found no imaginary mode at its own wavevectors.", "The remaining notes are on the crystal's structure and ground state.", "The crystal lies 6 meV per atom above another structure of this formula, a measured one (COD 9012191) in space group P6_3/mmc too but with its atoms arranged differently."]}, "run_times": {"this_property": ["Drawing of randomly displaced supercells: 1 s on 4 vCPUs (AMD EPYC).", "r²SCAN+rVV10 single point, 64 runs: from 6 s (30 atoms, 12 k-points) to 14 s (30 atoms, 24 k-points) on 16 vCPUs, summing to 9.6 min.", "r²SCAN+rVV10 single point, 32 runs: from 8 s (18 atoms, 24 k-points) to 25 s (24 atoms, 18 k-points) on 4 vCPUs, summing to 8.0 min.", "r²SCAN DFPT permittivity and Born charges with their ground state (6 atoms, 243 k-points, further k-points of its own for the field's response): 26 s on 4 vCPUs (AMD EPYC).", "phono3py and FourPhonon, phonon Boltzmann transport with three-phonon scattering and randomly sampled four-phonon processes, after a fit of force constants to given forces (6 atoms, 2,205 three-phonon q-points): 4.4 min on 16 vCPUs (Intel Xeon).", "Together these used 4.3 vCPU-hours."]}}